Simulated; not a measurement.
{"formula": "Cs2Gd4Cu4S9", "space_group": "C2/m", "property": "effective masses", "method": {"name": "r²SCAN without spin–orbit coupling or phonons, as the bare bands' conductivity masses, averaged over each edge's carriers at 300 K", "program": "The DFT code and BoltzTraP2 26.3.1", "known_error": "We have no test on magnets, whose masses depend strongly on the functional."}, "notes": ["A carrier's mass is the harmonic mean over directions.", "The distance to the next band is the least at one k-point, among the states within 0.1 eV of the edge.", "Spin–orbit coupling on its heavy atoms can change the masses markedly.", "The moments are held in their order, which a real crystal may have lost at 300 K. Another order, even of nearly the same energy, can halve or double a heavy mass.", "Values are capped at 50 mₑ. A heavier mass is only rough, and the interpolation's noise can make it far too light.", "Coordinates of k are in the reciprocal axes of the conventional cell.", "The remaining notes are on the crystal's structure and ground state.", "r²SCAN can choose the wrong magnetic order, or give one to a crystal that really has none."], "caution": "Some of these results are doubtful; see the notes after them.", "values": {"electron_mass_mₑ": 0.92, "electron_masses_by_direction_mₑ": {"along b": 0.39, "along a": 1.4, "normal to the ab plane": "over 50"}, "electron_density_of_states_mass_mₑ": 1.6, "effective_density_of_conduction_states_at_300_K_per_cm3": 4.9e+19, "conduction_bottom_at": "zone-boundary point k = (1, 0, −0.5)", "distance_to_the_next_conduction_band_of_its_spin_eV": 0.59, "hole_mass_mₑ": 1.7, "hole_masses_by_direction_mₑ": {"at 4° from a": 1.3, "along b": 1.4, "at 4° from the normal to the ab plane": 2.9}, "hole_density_of_states_mass_mₑ": 1.8, "effective_density_of_valence_states_at_300_K_per_cm3": 6.1e+19, "valence_top_at": "Γ", "distance_to_the_next_valence_band_of_its_spin_eV": 0.03}, "structure": {"cell": {"a": 14.094, "b": 3.998, "c": 16.351, "beta": 108.05}, "sites": [["Cs", "4i", 0.0286, 0, 0.7676], ["Gd", "4i", 0.2293, 0, 0.6016], ["Gd", "4i", 0.3467, 0, 0.9466], ["Cu", "4i", 0.2397, 0, 0.218], ["Cu", "4i", 0.4304, 0, 0.5378], ["S", "2a", 0, 0, 0], ["S", "4i", 0.1415, 0, 0.4276], ["S", "4i", 0.2925, 0, 0.0965], ["S", "4i", 0.3334, 0, 0.7751], ["S", "4i", 0.3966, 0, 0.3832]], "relaxed_in": "r²SCAN", "starting_structure": "a calculated one from the Open Quantum Materials Database"}, "ground_state": {"method": "r²SCAN", "program": "dft", "energy_above_hull_meV_per_atom": 6, "magnetic_order": "antiferromagnetic"}, "notes_on_the_results": {"notes": ["Electrons, whose edge lies at the zone-boundary point k = (1, 0, −0.5): 0.39 mₑ along b, 1.42 along a and 1600 normal to the ab plane, with a harmonic mean of 0.92. Their density-of-states mass, with all bands and valleys, is 1.56 mₑ. At the edge's own wavevector, the next band of its spin lies 0.67 eV higher. Among the states within 0.1 eV of the edge, that vertical distance falls to about 0.59 eV.", "The gap of these bands, 1.00 eV, is well under HSE06's, 1.68, so their edges may be other states than the real ones, or have other shapes.", "The remaining notes are on the crystal's structure and ground state.", "At its size, the gap in r²SCAN is typically 20 to 40% too narrow, by our tests, and can be under half the real one."]}, "run_times": {"this_property": ["r²SCAN single point with band energies, 5 runs (19 atoms, 120 k-points, spin-polarised): from 2.3 min (bands at 43 k-points) to 4.7 min (bands at 320 k-points) on 16 vCPUs (Intel Xeon), summing to 16 min.", "BoltzTraP2, band interpolation and Boltzmann transport (19 atoms, 16 bands, 419 irreducible k-points): 5 s on 4 vCPUs (AMD EPYC).", "Together these used 4.2 vCPU-hours."]}}